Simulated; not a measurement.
{"formula": "La2Au4InAl3", "space_group": "P-4m2", "property": "Bader charges", "method": {"name": "r²SCAN, with Bader's analysis of the density", "program": "our DFT code", "known_error": "In our tests on over 100 crystals, our DFT code's and VASP's mean charges of an element differed by 0.01 e in the median, and by about 0.3 e at most, in perchlorates, where our DFT code's match a calculation with all the electrons."}, "notes": ["Sites are numbered by element in the order of the structure's list, and are given only where an element's atoms differ by 0.05 e or more.", "A Bader charge is not an oxidation state: in a salt it's usually smaller, and in an alloy it also counts how the atoms share the space.", "Our own script averages the atoms' charges, and gives any maximum of the density on a bond between two like atoms of a non-metal or metalloid to those atoms.", "Electrons between the atoms, as in an electride, count as an atom's unless the density has a maximum there.", "The values leave out spin–orbit coupling."], "values": {"mean_charges_e": {"La": 1.63, "Au": -2.01, "In": 0.29, "Al": 1.5}, "charges_of_unlike_sites_e": {"Au1": -1.85, "Au2": -1.85, "Au3": -2.18, "Al1": 1.21, "Al2": 1.65}, "mean_basin_volumes_Å3": {"La": 22.7, "Au": 30.3, "In": 20.1, "Al": 9.9}}, "structure": {"cell": {"a": 4.501, "c": 10.677}, "sites": [["La", "2g", 0, 0.5, 0.244], ["Au", "1a", 0, 0, 0], ["Au", "1b", 0.5, 0.5, 0], ["Au", "2g", 0, 0.5, 0.6437], ["In", "1c", 0.5, 0.5, 0.5], ["Al", "1d", 0, 0, 0.5], ["Al", "2g", 0, 0.5, 0.8786]], "relaxed_in": "r²SCAN", "starting_structure": "a calculated one from the Alexandria database"}, "ground_state": {"method": "r²SCAN", "program": "our DFT code", "energy_above_hull_meV_per_atom": 20, "magnetic_order": "none"}, "run_times": {"this_property": ["Our DFT code, r²SCAN single point with Bader charges (10 atoms, 384 k-points): 47 s on 4 vCPUs (AMD EPYC)."]}}